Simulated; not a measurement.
{"formula": "Sc2O3", "space_group": "C2/m", "property": "orbital make-up of the electronic states", "method": {"name": "r²SCAN, with Löwdin's projections of the states", "program": "our DFT code", "known_error": "In our tests on 61 crystals, our DFT code and VASP agreed within 0.05 eV on a centre and 1 point on a share nine times in ten, but another choice of orbitals often changes a share by 10 to 60% of itself, and typically moves a centre by 0.1 eV, or by 0.3 for an early metal's d and 0.7 for a metal's p."}, "notes": ["Our DFT code projects the states on free atoms' orbitals, made orthogonal by Löwdin's method, and our own script averages over energy, so counts and shares are approximate.", "A shell's centre is the mean energy of the middle 80% of its filled states, over all its element's atoms, and its marks are the means around their 10% and 90% points. Its count includes its share of the bonds, so a formally empty shell has one too.", "What a shell has below the lowest energy that is counted, as in the 2s bands of N, O and F, is left out, so its count can be short.", "Energies are from the valence-band top, and states are counted down to −12 eV. A shell may have gaps between its marks, so its centre is a mean and needn't be a level. Weight in a distant band can pull a mark far out, and the centre too.", "The shares of the highest filled and the lowest empty state are means over any states that are degenerate with them. Those within 0.3 eV can differ, since a flatter band nearby can outweigh that state.", "The rest of the states lies in shells that aren't named, such as most elements' outer s, or in no orbital, as between the atoms. Most metals' empty p shells aren't projected on, so their neighbours' counts and shares take in part of that weight.", "The d shell of Sc is wide enough to take in part of the neighbours' states, so its weight in the filled states can be too high.", "The remaining notes are on the crystal's structure and ground state.", "The gap in r²SCAN is typically 20 to 30% too narrow, by our tests."], "caution": "The crystal's structure or ground state is in some doubt; see the notes after the results.", "values": {"filled_shells": {"Sc 3d": {"electrons_per_atom": 1.2, "centre_eV": -2.54, "lower_mark_eV": -3.8, "upper_mark_eV": -1.0}, "O 2p": {"electrons_per_atom": 5.0, "centre_eV": -2.05, "lower_mark_eV": -3.6, "upper_mark_eV": -0.6}}, "shares_within_0.3_eV_of_the_valence_band_top_percent": {"O 2p": 95, "Sc 3d": 3, "the rest": 2}, "shares_within_0.3_eV_of_the_conduction_band_bottom_percent": {"Sc 3d": 89, "O 2p": 8, "the rest": 3}, "shares_of_the_highest_filled_state_percent": {"O 2p": 96, "Sc 3d": 2, "the rest": 2}, "shares_of_the_lowest_empty_state_percent": {"Sc 3d": 82, "O 2p": 12, "the rest": 6}}, "structure": {"cell": {"a": 13.245, "b": 3.192, "c": 7.995, "beta": 100.6}, "sites": [["Sc", "4i", 0.1358, 0, 0.4866], ["Sc", "4i", 0.1918, 0, 0.1366], ["Sc", "4i", 0.4689, 0, 0.184], ["O", "2a", 0, 0, 0], ["O", "4i", 0.033, 0, 0.6586], ["O", "4i", 0.2908, 0, 0.3786], ["O", "4i", 0.3263, 0, 0.0349], ["O", "4i", 0.3741, 0, 0.7206]], "relaxed_in": "r²SCAN", "starting_structure": "a calculated one from the Open Quantum Materials Database"}, "ground_state": {"method": "r²SCAN", "program": "our DFT code", "energy_above_hull_meV_per_atom": 66, "magnetic_order": "none"}, "notes_on_the_results": {"notes": ["The remaining notes are on the crystal's structure and ground state.", "The crystal lies 66 meV per atom above another structure of this formula, a measured one (COD 4501808) in space group Ia-3."]}, "run_times": {"this_property": ["Our DFT code, r²SCAN single point with density of states (15 atoms, 256 k-points, 2,268-point k-mesh for the density of states): 30 s on 16 vCPUs (AMD EPYC)."]}}